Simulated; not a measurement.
{"formula": "K3Fe2O4", "space_group": "Fdd2", "property": "band gap and magnetic moments under pressure", "method": {"name": "r²SCAN+U (U = 2.5 eV on Fe), from cells of slightly less and more volume with the shape and atoms relaxed, at 0 K", "program": "dft", "known_error": "In our tests of r²SCAN on nine mostly stiff crystals without moments, the gap's dE/d ln V was on average 1.0 eV from the measured one and its dE/dP 7 meV per GPa, though a soft crystal's error per GPa can be many times that, and those tests say nothing of a magnet's slopes."}, "notes": ["The remaining notes are on the crystal's structure and ground state.", "In our tests on oxides, the gap in r²SCAN with a U missed measured ones by 0.5 eV on average, and was about as often too wide as too narrow.", "r²SCAN+U can choose the wrong magnetic order, or give one to a crystal that really has none.", "With a U, an order of the d orbitals can distort a crystal far more than it really does."], "caution": "The crystal's structure or ground state is in some doubt; see the notes after the results.", "values": {"gap_slope_with_pressure_meV_per_GPa": 34.9, "gap_slope_with_log_volume_eV": -2.34, "least_direct_gap_slope_with_log_volume_eV": -2.36, "log_moment_slope_with_log_volume": 0.12, "hydrostatic_bulk_modulus_GPa": 67.0}, "structure": {"cell": {"a": 5.985, "b": 11.438, "c": 16.758}, "sites": [["K", "8a", 0, 0, 0], ["K", "8a", 0, 0, 0.218], ["K", "8a", 0, 0, 0.606], ["Fe", "8a", 0, 0, 0.414], ["Fe", "8a", 0, 0, 0.8001], ["O", "16b", 0.0159, 0.1825, 0.1121], ["O", "16b", 0.1201, 0.1188, 0.7343]], "relaxed_in": "r²SCAN+U (U = 2.5 eV on Fe)", "starting_structure": "a measured one from the Crystallography Open Database"}, "ground_state": {"method": "r²SCAN+U", "program": "dft", "energy_above_hull_meV_per_atom": 36, "band_gap_eV": 1.78, "magnetic_order": "ferrimagnetic"}, "notes_on_the_results": {"notes": ["With 2% less and more volume (steps of 0.02 in ln V), and the shape and atoms relaxed, in the same magnetic order, the pressure changes by +1.40 and −1.28 GPa, which is a bulk modulus of 67.0 GPa. Each 1% of volume changes a by 0.35%, b by 0.29% and c by 0.35%.", "The r²SCAN+U gap changes by +49 meV when squeezed and by −45 meV when stretched, so dE/d ln V is −2.34 eV and dE/dP is 34.9 meV per GPa.", "The least direct gap changes by +49 meV when squeezed and by −46 meV when stretched, so its dE/d ln V is −2.36 eV and its dE/dP is 35.3 meV per GPa.", "The integral of the spin density's size, which is 0.93 μB per atom, changes by −0.24% when squeezed and by +0.23% when stretched, so d ln m/d ln V is 0.12. The net moment doesn't change.", "The remaining notes are on the crystal's structure and ground state.", "The crystal's relaxation began in space group Fddd with 18 atoms in the primitive cell, and didn't keep that symmetry.", "The lowest calculated mixture of competing phases rests on the fitted energy of Fe, with which that metal's compounds are usually off by 0.1 eV for each of its atoms, and seldom by over 0.3. Alloys and other metal-rich compounds of Fe are left out in r²SCAN+U, and one of them might lower the mixture."]}, "run_times": {"this_property": ["r²SCAN+U relaxation in a fixed cell, 8 runs (18 atoms, 160 k-points, spin-polarised): from 29 s (1 step) to 2.0 min (7 steps) on 16 vCPUs (AMD EPYC), summing to 9.9 min.", "r²SCAN+U single point with band energies, 3 runs (18 atoms, 160 k-points, bands at 44 k-points, spin-polarised): 33 to 43 s each on 16 vCPUs (AMD EPYC), summing to 1.8 min.", "Together these used 3.1 vCPU-hours."]}}